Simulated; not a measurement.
{"formula": "Ba2CaAl2P4", "space_group": "C2/m", "property": "dielectric response", "method": {"name": "r²SCAN perturbation theory for the field, and r²SCAN+rVV10 finite displacements for the vibrations, at 0 K", "program": "dft", "known_error": "In our tests against measurements, in r²SCAN, electronic permittivities of main-group and closed-shell compounds were typically 4% too high (65 crystals), and static ones under 20 were 4% off (85, mostly measured at room temperature)."}, "notes": ["In our tests on crystals that have gaps under 1.5 eV and no Pb or Bi, the electronic permittivity was up to 40% off.", "The indices and the reflectance, at normal incidence, hold well below the gap and above the vibrations, and the polarisability is by Clausius and Mossotti's relation. A single permittivity is a mean over directions, and the single index and the reflectance follow from the mean electronic permittivity. The principal indices are listed lowest first, and the birefringence is their spread.", "Tensors have x along a and y in the plane of a and b, and a Born tensor is that of the atom at its site's listed position, with a row for each direction of the field. An element's sites are numbered in the structure's order.", "The listed frequencies are harmonic, at Γ and transverse, with each degenerate set given once. Stability away from Γ wasn't calculated."], "caution": "Some of these results are doubtful; see the notes after them.", "values": {"static_permittivity": 16.1, "electronic_permittivity": 8.12, "ionic_permittivity": 7.94, "refractive_index": 2.85, "principal_refractive_indices": [2.771, 2.881, 2.894], "birefringence": 0.123, "reflectance_below_the_gap": 0.231, "electronic_polarisability_Å3_per_formula_unit": 37.5, "static_permittivity_tensor": [[15.5, 0, 1.3], [0, 16.8, 0], [1.3, 0, 15.9]], "electronic_permittivity_tensor": [[7.85, 0, 0.28], [0, 8.37, 0], [0.28, 0, 8.13]], "born_charges_e": [{"site": "Ba", "mean": 2.77, "tensor": [[2.34, 0, 0.22], [0, 2.69, 0], [0.25, 0, 3.28]]}, {"site": "Ca", "mean": 2.26, "tensor": [[2.81, 0, -0.57], [0, 2.26, 0], [-0.88, 0, 1.7]]}, {"site": "Al", "mean": 2.1, "tensor": [[2.33, 0, 0.58], [0, 2.51, 0], [0.85, 0, 1.47]]}, {"site": "P1", "mean": -2.88, "tensor": [[-2.97, 0, -0.03], [0, -3.26, 0], [-0.17, 0, -2.42]]}, {"site": "P2", "mean": -3.12, "tensor": [[-3.1, 0, -0.48], [0, -3.07, 0], [-0.5, 0, -3.18]]}], "infrared_active_frequencies_cm-1": [90, 95, 129, 153, 159, 188, 245, 251, 299, 319, 354, 432], "permittivity_that_each_adds": [0.35, 1.09, 1.93, 0.0, 0.63, 0.65, 0.9, 0.71, 0.07, 0.82, 0.37, 0.43], "other_optical_frequencies_cm-1": [57, 78, 102, 165, 172, 191, 217, 258, 284, 304, 317, 450], "highest_polar_longitudinal_frequency_cm-1": 470}, "structure": {"cell": {"a": 15.568, "b": 4.015, "c": 7.581, "beta": 109.69}, "sites": [["Ba", "4i", 0.1233, 0, 0.5421], ["Ca", "2a", 0, 0, 0], ["Al", "4i", 0.329, 0, 0.0229], ["P", "4i", 0.2109, 0, 0.1747], ["P", "4i", 0.4723, 0, 0.2469]], "relaxed_in": "r²SCAN+rVV10", "starting_structure": "a calculated one from the Alexandria database"}, "ground_state": {"method": "r²SCAN+rVV10", "program": "dft", "energy_above_hull_meV_per_atom": 6, "magnetic_order": "none"}, "notes_on_the_results": {"notes": ["The least direct gap is only 0.73 eV in r²SCAN+rVV10, whose gaps are usually too narrow, so the electronic permittivity and the figures that grow with it may be too large. In our tests r²SCAN's ε∞ was 7% above measurement in GaAs, but 29% in Cu₂O, whose band edge has d states.", "Of the 7.94 that the ions add to the mean permittivity, 1.93 comes from the vibration at 129 cm⁻¹ (kinetic energy 49% P, 32% Ba and 18% Al), 1.09 from that at 95 cm⁻¹ (43% Ba, 27% P, 18% Al and 12% Ca) and 0.90 from that at 245 cm⁻¹ (57% P and 42% Ca). The lowest vibration that adds 0.1 or more is at 90 cm⁻¹ (37% Ba, 22% P, 20% Ca and 20% Al), and adds 0.35. The polar vibrations' mean frequency, weighted by what each adds and taken over inverse squares, is 148 cm⁻¹.", "The lowest optical vibration's kinetic energy is 100% Ba, and the highest one's 65% Al and 35% P.", "The structure's symmetry forbids piezoelectricity.", "The remaining notes are on the crystal's structure and ground state.", "At its size, the gap in r²SCAN+rVV10 is typically 20 to 40% too narrow, by our tests, and can be under half the real one."]}, "run_times": {"this_property": ["r²SCAN+rVV10 finite-difference Γ-point phonons with their ground state (9 atoms, 200 k-points): 89 s on 16 vCPUs (AMD EPYC).", "r²SCAN DFPT permittivity and Born charges with their ground state (9 atoms, 200 k-points, 945-point k-mesh for the density and further k-points of its own for the field's response): 68 s on 16 vCPUs (AMD EPYC).", "Together these used 42 vCPU-minutes."]}}